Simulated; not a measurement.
{"formula": "ZnWO4", "space_group": "P2/c", "property": "electric field gradients and quadrupole couplings", "method": {"name": "r²SCAN", "program": "dft", "known_error": "In our tests on 74 crystals, 83 quadrupole couplings of various elements lay typically 10% from the measured ones, and within 25% four times in five, though small ones can be far off."}, "notes": ["The gradients are for atoms at rest. Vzz is the tensor's principal value of largest size. A coupling is the size of eQVzz/h, for the isotope's tabulated quadrupole moment Q (Stone, IAEA, INDC(NDS)-0833, 2021). A site's number counts its element's sites in the structure's order.", "Spin–orbit coupling is left out, which can move the gradients at and beside W. In our tests it moved some heavy elements' by next to nothing, and Bi's in Bi₂Se₃ by over half.", "We haven't compared a gradient at W with measurement, so the known error doesn't cover it.", "The remaining notes are on the crystal's structure and ground state.", "In a wide-gap oxide of Ti, V, Nb, Ta, Mo or W, the gap in r²SCAN is typically 0 to 15% below the measured edge of absorption, by our tests."], "caution": "The crystal's structure or ground state is in some doubt; see the notes after the results.", "structure": {"cell": {"a": 4.675, "b": 5.725, "c": 4.912, "beta": 90.57}, "sites": [["Zn", "2e", 0, 0.1797, 0.25], ["W", "2f", 0.5, 0.683, 0.25], ["O", "4g", 0.2438, 0.124, 0.5969], ["O", "4g", 0.2832, 0.394, 0.0635]], "relaxed_in": "r²SCAN", "starting_structure": "a measured one from the Crystallography Open Database"}, "values": {"sites": {"Zn": {"Vzz_1e21_V_per_m2": 1.88, "asymmetry": 0.13, "Vzz_axis": "along b", "isotope": "67Zn", "quadrupole_coupling_size_MHz": 5.56, "highest_NQR_line_MHz": 1.66}, "W": {"Vzz_1e21_V_per_m2": 20.1, "asymmetry": 0.53}, "O1": {"Vzz_1e21_V_per_m2": -1.96, "asymmetry": 0.36, "isotope": "17O", "quadrupole_coupling_size_MHz": 1.22, "highest_NQR_line_MHz": 0.356}, "O2": {"Vzz_1e21_V_per_m2": -4.65, "asymmetry": 0.66, "isotope": "17O", "quadrupole_coupling_size_MHz": 2.88, "highest_NQR_line_MHz": 0.806}}}, "ground_state": {"method": "r²SCAN", "program": "dft", "energy_above_hull_meV_per_atom": 0, "magnetic_order": "none"}, "notes_on_the_results": {"notes": ["The remaining notes are on the crystal's structure and ground state.", "Learned potentials relaxed some other structures of this formula and put them higher, and DFT didn't calculate them, so one may still be lower."]}, "run_times": {"this_property": ["r²SCAN single point with electric field gradients (12 atoms, 300 k-points): 9 s on 4 vCPUs (AMD EPYC)."]}}